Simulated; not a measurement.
{"property": "core-level binding energies and their shifts (XPS)", "surface": "amorphous Al₂O₃ with 7.2 OH per nm²", "species": "S (sulfur atom), after a reaction on the surface. It has become HOS (with OH from the slab, bonded to the surface's Al). Within the slab 1 Al–O bond opened.", "structure_from": "r²SCAN+rVV10 in our DFT code relaxed it, after a search with a learned potential. That search was for the whole adsorbate and met this product on the way, so other products may lie lower, and the barrier to it wasn't calculated. In that functional it lies at -1.59 eV from the clean slab and the free adsorbate.", "series": ["Core levels of the products of the adsorption of single atoms on amorphous Al₂O₃ with 7.2 OH per nm², changing the element", "Core levels of the products of the adsorption of S on hydroxylated amorphous oxides, changing the oxide"], "slab": "The slab was cut from a glass that the learned potential PET-MAD-S 1.6 quenched from the melt, and that r²SCAN+rVV10 relaxed to zero stress. Its lower part is held, and carries three split water molecules. That potential placed the water, and annealed the slab, and r²SCAN+rVV10 then chose among several forms. Here its cell has 36 Al, 61 O, 14 H and S in all, on 1.11 nm², which makes 0.90 of the added species per nm². This is one patch of 1.1 nm² of one glass, whose sites differ from each other and from other patches'. The clean face is metastable, as a rearranged form of a slab of 111 atoms lies about 1.0 eV lower in r²SCAN+rVV10.", "definition": "A binding energy is the energy that takes one electron out of that atom's core shell, with the other electrons relaxed and the nuclei held, as in the main line of an X-ray photoelectron spectrum (XPS). It counts from the clean face's vacuum level, with the substrate's own lines held where they are on the clean face, as spectra are aligned in practice. A measured spectrum counts from the sample's Fermi level, and so lies several eV lower, so it's the distances between the lines here, the substrate's included, that compare with one. A shift is this line less the other, so that a positive one is a higher binding energy. Its initial-state part is the change in the depth of the shell's Kohn–Sham level without a hole, and its final-state part is the rest, which is negative where the hole is better screened. Satellites, multiplets and vibrations are left out.", "method": "Plane-wave PAW DFT in VASP 6.6.1, in r²SCAN, HSE06 and PBEsol, all on that one structure, with a cutoff of 450 eV, real-space projectors, Gaussian smearing of 0.05 eV, the Γ point, and the Coulomb kernel cut off across the vacuum. The PAW files are Al_GW, O, H and S_GW. Each energy is the difference of two self-consistent total energies, with and without the hole (ΔSCF). The hole is spherical and has no spin, and the rest of the core is frozen. The runs have no spin. The electron leaves the slab. Our own classical correction turns the thin slab, with a hole in every cell, into a thick solid with one hole. It treats the hole as a charge in a layered dielectric (after Komsa and Pasquarello, Phys. Rev. Lett. 110, 095505, 2013), whose permittivity is the slab's own answer to a field in r²SCAN. With a hole the bands' fillings are held, with few or no empty bands, so VASP's warnings of too few bands and of their order are expected. The energy is minimised until a step gains under 3 meV, or for at most 16 steps (twice, if those still gain over 30), in PBEsol from the ground state's orbitals, and then in each other functional from the last one's. That aims at the state which grows out of the ground state, though where the hole pulls an empty level down, electrons can drift into it. Charges are Bader's, from critic2, and count the hole's own. They're only a rough guide to a shift, since a hole makes its atom's basin swell, and the border between two atoms of one element moves easily. So a species' gain of Bader electrons overstates what the hole draws from the slab, most of all where its atom is bonded to the surface. A bond here is a distance within about 0.4 Å of the sum of two covalent radii.", "scale": "The calculation gives only differences, so each functional is made to match one measured line of each element, which no shift depends on: S 2p3/2 at 170.2 eV in H2S gas (as given by Jolly, 1980); Al 2p3/2 at 72.7 eV from the Fermi level in aluminium (as given by Preobrajenski et al., 2021), with HSE06 made to match r²SCAN on AlCl3 gas instead; O 1s at 539.9 eV in H2O gas (as given by Ozaki et al., 2016). ", "known_errors": "Our lab check was on OH, water and small molecules on oxides, half of them on TiO₂. r²SCAN missed 14 measured shifts between two lines of one element in one sample by 0.30 eV on average, or 11% of their mean size (HSE06 by 0.31 eV and PBEsol by 0.29 eV), and by 1.1 at most, and had the right sign in 14 of the 14 of 0.2 eV or more. It missed 4 distances between lines of unlike elements by 0.34 eV on average, or 0.16% (HSE06 by 0.26 eV and PBEsol by 0.53 eV), and by 0.5 at most. That met our own marks. It had no case like this one, with such a species on this sort of substrate, so these values' errors may be larger. The scale of Al is set in a metallic crystal, and carries over to other materials less well. On such scales r²SCAN's binding energies of gases were off from measurements by -0.1 to +0.1 eV for Sn, -1.2 to -0.3 eV for Ti, -1.1 to -0.3 eV for Cr, +0.3 to +0.4 eV for Fe and +0.2 to +0.9 eV for Co (at most 0.3%), and no other element was tested. A distance between such a line and another element's has that error too, and shifts between like compounds should be surer. On the molecules by which we chose the PAW files, r²SCAN's shifts differed on average from those of all-electron PySCF, whose whole core relaxes, by 0.29 eV for S (6%; 6 molecules; 0.05 eV in the final-state part alone), 0.15 eV for Al (6%; 6 molecules; 0.09 eV in the final-state part alone) and 0.03 eV for O (2%; 8 molecules; 0.05 eV in the final-state part alone). In tests on a few insulators and semiconductors, a line moved by 0.03 eV on average and 0.16 at most with the holes twice as far apart, at the same coverage (21 holes, in PBEsol); by 0.03 eV on average and 0.10 at most with a thicker slab (9 holes, in PBEsol); by 0.01 eV on average and 0.08 at most with a finer k-mesh (15 holes, in PBEsol); by 0.03 eV on average and 0.13 at most with a cutoff of 600 eV and exact projectors (9 holes, in r²SCAN). Between our thin slabs of one compound, the distance of the substrate's own lines from each other varies by up to about 0.4 eV (0.7 in SrTiO₃). No shift of a surface species from a free molecule was checked against measurements, and such a one also has the error of the face's vacuum level. The lines are for this coverage, and include the field of the species in the other cells. In three PBEsol tests outside metals, a quarter of the coverage moved a line by 0.14 to 0.37 eV, or 14 to 27% of the species' change to the vacuum level. A line also depends on its structure: bonds 0.02 Å shorter moved one molecule's Hf 4f by 0.22 eV.", "substrate": {"about": "Its own lines are of a hole on one atom near the clean slab's middle, which is only 5 Å under its outermost atoms, moved by their initial-state shifts to the mean of that element's atoms there.", "binding_energy_eV": {"Al 2p3/2": {"r²SCAN": 79.2, "HSE06": 79.16, "PBEsol": 78.93}, "O 1s": {"r²SCAN": 536.03, "HSE06": 535.99, "PBEsol": 536.04}}, "standard_deviation_of_those_atoms'_levels_in_r²SCAN_eV": {"Al": 0.38, "O": 0.44}, "electronic_permittivity_in_the_slab's_middle_in_r²SCAN": 2.8, "change_of_the_vacuum_level_from_the_clean_face's_in_r²SCAN_eV": 0.16}, "lines": [{"line": "S 2p3/2", "atom": "S1", "which_is": "S, bonded to O and Al of the surface", "atoms_like_it_with_itself": 1, "bond_lengths_ang": {"surface O": [1.71], "surface Al": [2.25]}, "hydrogen_bonds": ["accepted from O, 2.25 Å from the H"], "height_over_the_clean_face's_outermost_heavy_atom_ang": 0.1, "doubt": "Its energy was slow to settle, probably as electrons drifted into a level that the hole pulls down. So every functional's value may include some or all of that transfer, and a measured line may be split, or lie higher. ", "binding_energy_eV": {"r²SCAN": 168.38, "HSE06": 168.46, "PBEsol": 168.4}, "shifts": [{"from": "free H2S's S bonded to 2 H", "eV": {"r²SCAN": -1.82, "HSE06": -1.74, "PBEsol": -1.8}, "initial-state_part_in_r²SCAN_eV": 0.05, "final-state_part_in_r²SCAN_eV": -1.87}], "in_r²SCAN": {"bader_charge_without_and_with_the_hole_e": [-0.26, 0.09], "species'_gain_of_bader_electrons_with_the_hole": 0.65, "correction_for_the_hole's_images_already_included_eV": 2.9}}, {"line": "Al 2p3/2", "atom": "Al2", "which_is": "surface Al bonded to 3 O, and to S of the species", "atoms_like_it_with_itself": 1, "bond_lengths_ang": {"O": [1.75, 1.78, 1.83], "species S": [2.25]}, "height_over_the_clean_face's_outermost_heavy_atom_ang": -1.7, "binding_energy_eV": {"r²SCAN": 79.64, "HSE06": 79.64, "PBEsol": 79.41}, "shifts": [{"from": "the substrate's own line", "eV": {"r²SCAN": 0.44, "HSE06": 0.48, "PBEsol": 0.47}, "initial-state_part_in_r²SCAN_eV": 0.43, "final-state_part_in_r²SCAN_eV": 0.01}], "in_r²SCAN": {"bader_charge_without_and_with_the_hole_e": [2.43, 2.68], "correction_for_the_hole's_images_already_included_eV": 2.76}}, {"line": "O 1s", "atom": "O3", "which_is": "surface O bonded to H, and to S of the species", "atoms_like_it_with_itself": 1, "bond_lengths_ang": {"H": [0.98], "species S": [1.71]}, "hydrogen_bonds": ["accepted from O, 1.91 Å from the H", "donated to O, 1.94 Å from the H"], "height_over_the_clean_face's_outermost_heavy_atom_ang": -0.1, "binding_energy_eV": {"r²SCAN": 537.73, "HSE06": 537.69, "PBEsol": 537.71}, "shifts": [{"from": "the substrate's own line", "eV": {"r²SCAN": 1.7, "HSE06": 1.7, "PBEsol": 1.66}, "initial-state_part_in_r²SCAN_eV": 1.37, "final-state_part_in_r²SCAN_eV": 0.33}], "in_r²SCAN": {"bader_charge_without_and_with_the_hole_e": [-1.19, -0.76], "correction_for_the_hole's_images_already_included_eV": 2.91}}], "agreement_of_the_functionals": {"shifts_whose_sign_they_agree_on": 3, "shifts_whose_sign_they_disagree_on": 0, "their_mean_span": "0.06 eV, or 4% of the shifts' mean size"}, "clean_face's_top_atoms'_binding_energies_in_r²SCAN_eV": ["O bonded to H and 2 Al, 1.3 Å deep: 537.32", "O bonded to H and 2 Al, 2.4 Å deep: 537.54", "Al bonded to 5 O, 1.4 Å deep: 79.40", "Al bonded to 5 O, 3.2 Å deep: 79.84", "O bonded to H and Al, 0.0 Å deep: 536.31", "O bonded to H and Al, 0.5 Å deep: 537.19", "O bonded to H and 3 Al, 2.9 Å deep: 537.35", "Al bonded to 6 O, 2.8 Å deep: 79.67", "O bonded to 3 Al, 2.8 Å deep: 535.97", "O bonded to 3 Al, 2.8 Å deep: 536.76", "Al bonded to 4 O, 3.0 Å deep: 79.31", "O bonded to 2 Al, 2.5 Å deep: 535.84"], "structure": {"about": "In Å, with z along the outward normal. The atoms with lines are numbered, and the rest of the species and the slab's nearest atoms follow.", "cell_ang": [[10.363, 0.0, 0.0], [-0.074, 10.699, 0.0], [0.0, 0.0, 22.0]], "atoms": ["S1 0.00 0.00 0.00", "Al2 -0.71 1.18 -1.77", "O3 1.66 0.38 -0.17", "H 1.72 1.36 -0.08", "O 0.62 2.05 -2.52", "O -2.10 0.41 -2.57", "O -1.24 2.84 -1.22", "H 2.40 -0.83 -1.45", "H -0.03 -2.06 -0.91", "H -1.81 3.05 -0.48", "Al 0.44 3.64 -1.60", "O 0.15 -0.93 -3.38", "O 2.66 -1.47 -2.14", "O 1.40 3.27 -0.20", "Al -1.60 -1.06 -3.49", "Al -3.44 1.37 -3.33", "O 0.21 -2.86 -1.42", "O -1.83 1.68 -4.78", "H 4.40 -1.41 -0.01", "O 4.82 -0.90 -0.69", "Al 2.03 2.35 -3.68", "H 1.77 3.91 0.40"]}, "run_times": ["the ground state of a slab in VASP, in PBEsol and then r²SCAN and then HSE06, with its answer to a field (112 atoms): 711 s on 16 vCPUs (AMD EPYC).", "a core hole of a slab in VASP, in PBEsol and then r²SCAN and then HSE06, 3 runs (112 atoms): 302 to 749 s each on 16 vCPUs (AMD EPYC, Intel Xeon)."]}